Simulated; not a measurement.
{"formula": "Nd3Ti4O12", "space_group": "Pnma", "property": "Bader charges", "method": {"name": "r²SCAN+U (U = 1.4 eV on Ti), with Bader's analysis of the density", "program": "our DFT code", "known_error": "In our tests on ten compounds of lanthanides with 4f in the core, our DFT code's charge on the lanthanide was 0.03 to 0.08 e higher than VASP's, and no other element's differed by more."}, "notes": ["Sites are numbered by element in the order of the structure's list, and are given only where an element's atoms differ by 0.05 e or more.", "A Bader charge is not an oxidation state: in a salt it's usually smaller, and in an alloy it also counts how the atoms share the space.", "Our own script averages the atoms' charges, and gives any maximum of the density on a bond between two like atoms of a non-metal or metalloid to those atoms.", "The remaining notes are on the crystal's structure and ground state.", "Nd is calculated as trivalent, with its 4f electrons held in the core, so their moment and levels are left out. Its PAW file is pslibrary's, regenerated with an added f projector that was set by agreement with VASP.", "r²SCAN+U can choose the wrong magnetic order, or give one to a crystal that really has none.", "A U can give moments to a compound with one d electron that really has none, as it does the metal SrVO₃, and VO₂, whose ions really pair."], "caution": "The crystal's structure or ground state is in some doubt; see the notes after the results.", "structure": {"cell": {"a": 22.159, "b": 7.611, "c": 5.446}, "sites": [["Nd", "4c", 0.0277, 0.25, 0.0448], ["Nd", "4c", 0.177, 0.25, 0.5784], ["Nd", "4c", 0.2984, 0.25, 0.0646], ["Ti", "8d", 0.0606, 0.5113, 0.5487], ["Ti", "8d", 0.1772, 0.5011, 0.0644], ["O", "4c", 0.0699, 0.25, 0.4715], ["O", "4c", 0.1931, 0.25, 0.1519], ["O", "4c", 0.3135, 0.25, 0.5047], ["O", "4c", 0.4377, 0.25, 0.1627], ["O", "8d", 0.0127, 0.5381, 0.2511], ["O", "8d", 0.1142, 0.0602, 0.8663], ["O", "8d", 0.1419, 0.5309, 0.381], ["O", "8d", 0.2376, 0.0382, 0.8016]], "relaxed_in": "r²SCAN+U (U = 1.4 eV on Ti)", "starting_structure": "a calculated one from the Materials Project"}, "values": {"mean_charges_e": {"Nd": 2.23, "Ti": 2.28, "O": -1.32}, "charges_of_unlike_sites_e": {"Nd1": 2.28, "Nd2": 2.2, "Nd3": 2.21, "Ti1": 2.22, "Ti2": 2.35, "O1": -1.35, "O2": -1.33, "O3": -1.3, "O4": -1.28, "O5": -1.32, "O6": -1.27, "O7": -1.32, "O8": -1.37}, "mean_basin_volumes_Å3": {"Nd": 15.6, "Ti": 7.1, "O": 12.9}}, "ground_state": {"method": "r²SCAN+U", "program": "our DFT code", "energy_above_hull_meV_per_atom": 0, "magnetic_order_without_4f_moments": "antiferromagnetic", "kind_of_order_is_decided_in_this_method": false}, "notes_on_the_results": {"notes": ["The remaining notes are on the crystal's structure and ground state.", "Learned potentials relaxed some other structures of this formula and put them higher, and DFT didn't calculate them, so one may still be lower.", "The magnetic order is undecided, since the lowest states are too close to rank with confidence.", "The gap depends on the order: in r²SCAN+U and on the same k-points, another state, with a net moment of 0.5 μB per formula unit, has a gap that is 0.09 eV narrower."]}, "run_times": {"this_property": ["Our DFT code, r²SCAN+U single point with Bader charges (76 atoms, 48 k-points, spin-polarised): 4.8 min on 16 vCPUs (AMD EPYC)."]}}